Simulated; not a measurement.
{"formula": "Ni2Si", "space_group": "Pnma", "property": "thermal expansion", "method": {"name": "the quasi-harmonic approximation to first order (Grüneisen's relation), by finite displacements in r²SCAN", "program": "The DFT code for the forces and stresses, with our own scripts for the phonons and their sums", "known_error": "In our test of r²SCAN on 24 metals, mostly elements, the mean coefficient near 300 K was typically 10% from the measured one, and nine in ten were within 27%, while along an axis r²SCAN and PBEsol differed by up to 7 × 10⁻⁶/K in seven metals, and by 17 in a layered one."}, "notes": ["The phonons are frozen waves at 4 special wavevectors, in supercells of up to 24 atoms, with the crystal pulled and pushed by up to 0.8%.", "The modes and the stiffness are kept as at 0 K, so above 300 K a real crystal's coefficient usually rises further than these do.", "The full quasi-harmonic approximation, which lets the crystal soften as it swells, is no surer than the first order. Here the full approximation takes each frequency as a straight line in the strain. In our test on seven cubic crystals, a fifth to a third of its rise over the first-order value came from that simplification.", "In our test, a finer set of wavevectors typically moved the Grüneisen parameter of a group of modes by under 0.1, but by up to 0.4, and its mean frequency by up to 6%.", "The listed modes are at the volume of 0 K, and their Grüneisen parameters are for pressure from all sides. A single mode's is less sure than a group's, above all at a low frequency.", "In a metal the axes are much less sure than their mean.", "Left out are defects, melting and other changes of phase, and any anharmonicity beyond the modes' shift with strain.", "A mean coefficient is over the directions, and at one temperature unless a range is named. The bulk moduli are Reuss's bound. Those at 0 and 300 K are the static lattice's at those temperatures' volumes, so they have only the softening that comes from swelling. The modes are grouped by frequency, and their Grüneisen parameters are weighted by heat capacity. Those, the thermal pressures and any compliances are at the volume of 0 K with zero-point motion, and the mean coefficient is the thermal pressure over three times the modulus there.", "Wavevectors q are in the reciprocal axes of the conventional cell."], "values": {"mean_linear_expansion_at_300_K_1e-6_per_K": 10.9, "expansion_by_axis_at_300_K_1e-6_per_K": {"a": 11.8, "b": 10.1, "c": 10.9}, "thermal_pressure_by_axis_at_300_K_MPa_per_K": {"a": 6.2, "b": 7.4, "c": 7.3}, "compliances_at_0_K_per_TPa": {"S11": 6.29, "S22": 4.0, "S33": 4.2, "S12": -1.81, "S13": -1.86, "S23": -1.13}, "mean_linear_expansion_by_temperature_1e-6_per_K": {"100 K": 6.0, "200 K": 9.7, "300 K": 10.9, "400 K": 11.4, "500 K": 11.7, "700 K": 11.9, "1000 K": 12.1, "1300 K": 12.1}, "mean_linear_expansion_from_300_to_1000_K_1e-6_per_K": 11.8, "fully_quasi_harmonic_expansion_at_300_K_1e-6_per_K": 11.6, "mean_gruneisen_parameter_at_300_K": 1.93, "mean_frequency_by_third_of_the_modes_cm-1": {"lowest": 138, "middle": 217, "highest": 359}, "gruneisen_parameter_by_third_of_the_modes": {"lowest": 2.3, "middle": 1.9, "highest": 1.6}, "part_of_mean_expansion_by_third_of_the_modes_1e-6_per_K": {"lowest": 4.5, "middle": 3.7, "highest": 2.6}, "thermal_pressure_at_300_K_MPa_per_K": 6.7, "zero_point_swelling_percent_of_volume": 0.57, "volume_at_300_K_Å3_per_atom": 10.78, "density_at_300_K_g_per_cm3": 7.47, "static_bulk_modulus_GPa": 210, "bulk_modulus_at_0_K_GPa": 205, "bulk_modulus_at_300_K_GPa": 199, "heat_capacity_at_constant_pressure_at_300_K_J_per_K_mol_atoms": 22.8, "specific_heat_at_300_K_J_per_g_K": 0.471, "electrons_part_of_heat_capacity_J_per_K_mol_atoms": 0.3, "calculated_wavevectors": [{"at": "q = (0, 0, 1/2)", "percent_of_zone": 25.0, "modes_as_cm-1_and_gruneisen_parameter": [[66, 0.9], [66, 0.9], [69, 2.2], [69, 2.2], [143, 2.1], [143, 2.1], [161, 1.9], [161, 1.9], [161, 2.4], [161, 2.4], [178, 0.91], [178, 0.91], [184, 2.03], [184, 2.03], [193, 1.65], [193, 1.65], [203, 1.54], [203, 1.54], [220, 1.96], [220, 1.96], [223, 2.06], [223, 2.06], [271, 2.41], [271, 2.41], [285, 1.96], [285, 1.96], [312, 1.83], [312, 1.83], [380, 1.37], [380, 1.37], [381, 1.62], [381, 1.62], [388, 1.27], [388, 1.27], [391, 1.73], [391, 1.73]]}, {"at": "q = (1/2, 0, 1/2)", "percent_of_zone": 25.0, "modes_as_cm-1_and_gruneisen_parameter": [[81, 6.5], [81, 6.5], [105, 1.9], [105, 1.9], [137, 2.0], [137, 2.0], [144, 1.9], [144, 1.9], [158, 2.4], [158, 2.4], [173, 2.21], [173, 2.21], [178, 2.15], [178, 2.15], [207, 1.95], [207, 1.95], [215, 2.67], [215, 2.67], [234, 2.09], [234, 2.09], [238, 2.0], [238, 2.0], [238, 2.05], [238, 2.05], [299, 1.55], [299, 1.55], [310, 1.5], [310, 1.5], [381, 1.68], [381, 1.68], [384, 1.35], [384, 1.35], [387, 1.68], [387, 1.68], [394, 1.29], [394, 1.29]]}, {"at": "q = (0, 1/2, 1/2)", "percent_of_zone": 25.0, "modes_as_cm-1_and_gruneisen_parameter": [[138, 1.8], [138, 1.8], [143, 1.7], [143, 1.7], [148, 1.0], [148, 1.0], [151, 1.3], [151, 1.3], [165, 1.4], [165, 1.4], [170, 1.82], [170, 1.82], [172, 1.41], [172, 1.41], [178, 2.16], [178, 2.16], [197, 1.71], [197, 1.71], [227, 2.32], [227, 2.32], [237, 1.41], [237, 1.41], [261, 2.23], [261, 2.23], [287, 1.73], [287, 1.73], [302, 1.99], [302, 1.99], [382, 1.57], [382, 1.57], [383, 1.42], [383, 1.42], [395, 1.77], [395, 1.77], [408, 1.44], [408, 1.44]]}, {"at": "q = (1/2, 1/2, 1/2)", "percent_of_zone": 25.0, "modes_as_cm-1_and_gruneisen_parameter": [[93, 4.7], [93, 4.7], [93, 4.7], [93, 4.7], [145, 1.7], [145, 1.7], [145, 1.7], [145, 1.7], [180, 2.07], [180, 2.07], [180, 2.07], [180, 2.07], [189, 1.95], [189, 1.95], [189, 1.95], [189, 1.95], [218, 2.1], [218, 2.1], [218, 2.1], [218, 2.1], [250, 1.7], [250, 1.7], [250, 1.7], [250, 1.7], [303, 1.63], [303, 1.63], [303, 1.63], [303, 1.63], [386, 1.44], [386, 1.44], [386, 1.44], [386, 1.44], [397, 1.59], [397, 1.59], [397, 1.59], [397, 1.59]]}]}, "measured": ["The measured linear thermal expansion is 13.8 × 10⁻⁶/K, along a, from room temperature to about 1,173 K, by x-ray diffraction, on a powder (Geenen et al., 2016). Expansion usually quickens as a crystal warms, so a value that takes in higher temperatures tends to lie above the one at 300 K. In this crystal's measurements the axes have been renamed where needed, so that a, b and c should be those of about 4.99, 3.72 and 7.06 Å. The papers and the calculated cell may name them otherwise.", "The measured linear thermal expansion is 19.4 × 10⁻⁶/K, along b, from room temperature to about 1,173 K, by x-ray diffraction, on a powder (Geenen et al., 2016). Expansion usually quickens as a crystal warms, so a value that takes in higher temperatures tends to lie above the one at 300 K. In this crystal's measurements the axes have been renamed where needed, so that a, b and c should be those of about 4.99, 3.72 and 7.06 Å. The papers and the calculated cell may name them otherwise.", "The measured linear thermal expansion is 18.4 × 10⁻⁶/K, along c, from room temperature to about 1,173 K, by x-ray diffraction, on a powder (Geenen et al., 2016). Expansion usually quickens as a crystal warms, so a value that takes in higher temperatures tends to lie above the one at 300 K. In this crystal's measurements the axes have been renamed where needed, so that a, b and c should be those of about 4.99, 3.72 and 7.06 Å. The papers and the calculated cell may name them otherwise.", "Measured: bulk modulus 147 GPa (Pbnm, third-order Birch-Murnaghan fit to 75 GPa, X-ray diffraction).", "Measured: bulk modulus 147 GPa (orthorhombic Pbnm, x-ray diffraction).", "Measured: density 7.23 g/cm³ (orthorhombic).", "Measured: density 7.21 g/cm³ (290 K).", "Measured: density 7.2 g/cm³ (290 K).", "Measured: heat capacity 72.57 J/(mol K) (298.15 K).", "Measured: heat capacity 16.8 cal/(mol K) (293 K).", "Measured: heat capacity 16.8 cal/(mol K), or 23.4 J/(K·mol of atoms) (293 K).", "Measured: linear thermal expansion coefficient 16.5 10⁻⁶/K (298 K).", "Measured: linear thermal expansion coefficient 19 10⁻⁶/K.", "Measured: volume 10.92 Å³/atom (diffraction)."], "structure": {"cell": {"a": 4.935, "b": 3.698, "c": 7.006}, "sites": [["Ni", "4c", 0.042, 0.25, 0.2058], ["Ni", "4c", 0.1707, 0.25, 0.56], ["Si", "4c", 0.2102, 0.25, 0.8857]], "relaxed_in": "r²SCAN", "starting_structure": "a measured one from the Crystallography Open Database"}, "ground_state": {"method": "r²SCAN", "program": "dft", "energy_above_hull_meV_per_atom": 0, "magnetic_order": "none"}, "notes_on_the_results": {"notes": ["The wavevectors were chosen by the learned potentials PET-OMAD and PET-MAD, which give 9.7 and 14.8 × 10⁻⁶/K for the mean coefficient, on structures that the potentials relaxed and DFT didn't. To judge by them, this set may miss the mean coefficient by 0.2 × 10⁻⁶/K, and an axis by 1.6.", "No mode at these wavevectors has a negative Grüneisen parameter.", "In DFT the crystal has no imaginary mode at the wavevectors that were calculated for these numbers, near the volume that zero-point motion gives it. The electrons are smeared by 0.25 eV, which can hide an instability that comes from states near the Fermi level. The crystal is stable throughout the zone in the learned potentials PET-OMAD, PET-MAD and PET-OMat, on structures that the potentials relaxed and DFT didn't.", "A separate calculation of its harmonic spectrum, by frozen waves, found no imaginary mode at its own wavevectors."]}, "run_times": {"this_property": ["The learned potential PET-OMAD, relaxation, and quasi-harmonic phonons in supercells (12-atom unit cell): 75 s on 4 vCPUs (Intel Xeon).", "The learned potential PET-MAD, relaxation, and quasi-harmonic phonons in supercells (12-atom unit cell): 1.9 min on 4 vCPUs (Intel Xeon).", "The learned potential PET-OMat, relaxation, and quasi-harmonic phonons in supercells (12-atom unit cell): 72 s on 4 vCPUs (Intel Xeon).", "r²SCAN single point, 28 runs (12 atoms, 490 k-points): 20 to 55 s each on 4 vCPUs (AMD EPYC), summing to 16 min.", "r²SCAN single point, 132 runs (24 atoms): from 18 s to 55 s (both of those: 112 k-points) on 16 vCPUs, summing to 71 min.", "Together these used 20 vCPU-hours."]}}